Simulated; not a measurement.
{"formula": "Rb2CoAuO4", "space_group": "Amm2", "property": "Mössbauer parameters", "of": {"nucleus": "197Au"}, "method": {"name": "r²SCAN", "program": "dft", "known_error": "Those of linear gold(I) were 11 to 38% too small, and those of square-planar gold(III) up to 1.9 mm/s off, most of all where the measured one is near zero. These runs use the DFT code's usual PAW data, as the ground state did."}, "notes": ["The hyperfine field rests on the calculated magnetic order, leaves out its orbital and dipolar parts, which can be as large, and isn't given as a value. It has hardly been tested at this nucleus, and may be several times off.", "Spin–orbit coupling is left out, which can move the gradients at and beside Au. In our tests it moved some heavy elements' by next to nothing, and Bi's in Bi₂Se₃ by over half.", "The gradients are those of the magnetic state, whose order, uneven filling of the orbitals or slight distortion can give a site a gradient or an asymmetry that the structure's symmetry forbids.", "Where the asymmetry is near 1, the signs and Vzz's axis say little.", "The line was fitted to shifts from −1.47 to +2.45 mm/s, so one outside that range may be further off.", "The remaining notes are on the crystal's structure and ground state.", "In our tests on oxides, the gap in r²SCAN with a U missed measured ones by 0.5 eV on average, and was about as often too wide as too narrow.", "r²SCAN+U can choose the wrong magnetic order, or give one to a crystal that really has none."], "caution": "The crystal's structure or ground state is in some doubt; see the notes after the results.", "values": {"sites": {"Au": {"isomer_shift_mm_per_s": null, "quadrupole_splitting_mm_per_s": -2.55, "Vzz_1e21_V_per_m2": -21.6, "asymmetry": 0.86, "Vzz_axis": "along a", "contact_hyperfine_field_T": null}}}, "structure": {"cell": {"a": 5.769, "b": 4.718, "c": 12.159}, "sites": [["Rb", "2a", 0, 0, 0], ["Rb", "2b", 0.5, 0, 0.3963], ["Co", "2a", 0, 0, 0.6992], ["Au", "2b", 0.5, 0, 0.6947], ["O", "4c", 0.2264, 0, 0.5934], ["O", "4c", 0.2352, 0, 0.8008]], "relaxed_in": "r²SCAN+U (U = 2.3 eV on Co)", "starting_structure": "a calculated one from the Open Quantum Materials Database"}, "ground_state": {"method": "r²SCAN+U", "program": "dft", "energy_above_hull_meV_per_atom": 0, "magnetic_order": "antiferromagnetic"}, "notes_on_the_results": {"notes": ["The parameters are for atoms at rest. Velocities are for the γ ray of 77.3 keV. They are calculated without the U, on the structure and in the magnetic order that r²SCAN+U gave. The splitting has the sign of eQVzz, for the ground level's tabulated quadrupole moment Q of +547 mb (Stone, IAEA, INDC(NDS)-0833, 2021).", "At Au the isomer shift comes out as +2.62 mm/s.", "At Au the calculation gives a contact hyperfine field of zero.", "By Löwdin's projections in the DFT code, Au's d orbitals hold 9.00 electrons, and dxy + dx²−y² − (dxz + dyz)/2 − dz² is +0.40, with z along the axis of Vzz. These counts move charge from anions to cations, so they compare only between sites with like neighbours, and to about 0.03 electron. A positive imbalance makes Vzz more positive, but uneven p orbitals, which aren't counted, often outweigh it.", "The isomer shift is against a source in Pt, from the density at the nucleus by a straight line that is fitted to the measured shifts of 12 sites. It misses those by nearly a fifth of their range, so the shift isn't given as a value.", "The remaining notes are on the crystal's structure and ground state.", "The electrons with a U may settle in several states, and this is the lowest that a search found in this cell."]}, "run_times": {"this_property": ["r²SCAN single point with electric field gradients (16 atoms, 120 k-points, spin-polarised): 1.7 min on 4 vCPUs (Intel Xeon).", "r²SCAN single point (16 atoms, 36 k-points, spin-polarised): 62 s on 4 vCPUs (Intel Xeon).", "r²SCAN single point, 2 runs (16 atoms, 120 k-points, spin-polarised): 39 to 95 s each on 16 vCPUs (AMD EPYC).", "Together these used 47 vCPU-minutes."]}}